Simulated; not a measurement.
{"formula": "MgSiF6", "space_group": "Fm-3m", "property": "refractive index and optical absorption", "method": {"name": "r²SCAN by independent particles, moved to HSE06's gap, without excitons, local fields, phonons or spin–orbit coupling", "program": "dft", "known_error": "In our tests on 54 crystals with direct gaps over 1.2 eV, it missed the refractive index measured below the gap by 3% on average, while Abbe numbers were about a quarter too high, and absorption near the edge was often only half the measured."}, "notes": ["The onsets rest on HSE06's gap, which is too narrow in such halides, and leave out excitons, which lower a real edge and so take back part of that error. In our tests on five, that gap lay from 1.5 eV under the measured edge of absorption to 0.3 above it.", "The remaining notes are on the crystal's structure and ground state.", "The gap of a halide in r²SCAN is typically 25 to 35% too narrow, by our tests."], "caution": "The crystal's structure or ground state is in some doubt; see the notes after the results.", "structure": {"cell": {"a": 7.315}, "sites": [["Mg", "4a", 0, 0, 0], ["Si", "4b", 0.5, 0.5, 0.5], ["F", "24e", 0.2694, 0, 0]], "relaxed_in": "r²SCAN", "starting_structure": "a guess, made by putting other elements into a structure that a learned potential had relaxed, and scaling its cell"}, "values": {"refractive_index_at_long_wavelengths": 1.33, "electronic_permittivity": 1.78, "refractive_index_at_589_nm": 1.34, "abbe_number": 150, "onset_of_direct_absorption_at_1_per_μm_eV": 10.93, "onset_above_band_gap_eV": 0.91, "onset_of_direct_absorption_at_10_per_μm_eV": 11.24, "direct_absorption_at_589_nm_per_μm": 0, "efficiency_of_an_ideal_solar_cell_0.5_μm_thick_by_direct_absorption_percent": 0.0}, "ground_state": {"method": "r²SCAN", "program": "dft", "energy_above_hull_meV_per_atom": 9, "magnetic_order": "none"}, "notes_on_the_results": {"notes": ["Every transition is moved up by 1.45 eV, which makes the least direct gap 10.02 eV, as in HSE06. That is also its band gap.", "The transition across r²SCAN's least direct gap, at Γ, is forbidden or nearly so: its Kane energy 2|p|²/m is under 0.01 eV. The first transition at that point whose mean Kane energy is 1 eV or more lies 0.92 eV higher.", "Direct absorption that is under 1 per μm, but can still matter in a thick piece, begins at the least direct gap of 10.02 eV.", "Up to 17 eV, the mean ε₂, smoothed, has peaks of 0.72 at 14.2 eV and 0.95 at 15.9 eV.", "The remaining notes are on the crystal's structure and ground state.", "The crystal lies 9 meV per atom above another structure of this formula, one built by analogy with a form of MgSnF₆, in space group R-3."]}, "run_times": {"this_property": ["HSE06 single point (8 atoms, 4×4×4 k-mesh): 7 s on 16 vCPUs (Intel Xeon).", "r²SCAN single point with independent-particle optics, 2 runs (8 atoms, 6×6×6 k-mesh): 5 s (1 k-point for the optics, 20 empty bands) and 17 s (29 empty bands) on 4 vCPUs (AMD EPYC).", "Together these used 3.3 vCPU-minutes."]}}